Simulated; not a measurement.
{"formula": "BaAgZnGe2", "space_group": "I-4m2", "property": "Bader charges", "method": {"name": "r²SCAN, with Bader's analysis of the density", "program": "our DFT code", "known_error": "In our tests on over 100 crystals, our DFT code's and VASP's mean charges of an element differed by 0.01 e in the median, and by about 0.3 e at most, in perchlorates, where our DFT code's match a calculation with all the electrons."}, "notes": ["A Bader charge is not an oxidation state: in a salt it's usually smaller, and in an alloy it also counts how the atoms share the space.", "Our own script averages the atoms' charges, and gives any maximum of the density on a bond between two like atoms of a non-metal or metalloid to those atoms.", "Electrons between the atoms, as in an electride, count as an atom's unless the density has a maximum there."], "values": {"mean_charges_e": {"Ba": 1.25, "Ag": -0.28, "Zn": 0.17, "Ge": -0.57}, "mean_basin_volumes_Å3": {"Ba": 25.6, "Ag": 21.5, "Zn": 17.3, "Ge": 23.6}}, "structure": {"cell": {"a": 4.547, "c": 10.805}, "sites": [["Ba", "2a", 0, 0, 0], ["Ag", "2c", 0, 0.5, 0.25], ["Zn", "2d", 0, 0.5, 0.75], ["Ge", "4e", 0, 0, 0.381]], "relaxed_in": "r²SCAN", "starting_structure": "a calculated one from the Open Quantum Materials Database"}, "ground_state": {"method": "r²SCAN", "program": "our DFT code", "energy_above_hull_meV_per_atom": 10, "magnetic_order": "none"}, "run_times": {"this_property": ["Our DFT code, r²SCAN single point with Bader charges (5 atoms, 864 k-points): 21 s on 4 vCPUs (AMD EPYC)."]}}